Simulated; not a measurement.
{"formula": "C8H12Cl4FeN6", "space_group": "P-1", "property": "orbital make-up of the electronic states", "method": {"name": "r²SCAN+rVV10, with Löwdin's projections of the states", "program": "our DFT code", "known_error": "In our tests on 61 crystals, our DFT code and VASP agreed within 0.05 eV on a centre and 1 point on a share nine times in ten, but another choice of orbitals often changes a share by 10 to 60% of itself, and typically moves a centre by 0.1 eV, or by 0.3 for an early metal's d and 0.7 for a metal's p."}, "notes": ["Our DFT code projects the states on free atoms' orbitals, made orthogonal by Löwdin's method, and our own script averages over energy, so counts and shares are approximate.", "A shell's centre is the mean energy of the middle 80% of its filled states, over all its element's atoms, and its marks are the means around their 10% and 90% points. Its count includes its share of the bonds, so a formally empty shell has one too.", "Energies are from the valence-band top, and states are counted down to −12 eV. A shell may have gaps between its marks, so its centre is a mean and needn't be a level. Weight in a distant band can pull a mark far out, and the centre too.", "The shares of the highest filled and the lowest empty state are means over any states that are degenerate with them. Those within 0.3 eV can differ, since a flatter band nearby can outweigh that state.", "The rest of the states lies in shells that aren't named, such as most elements' outer s, or in no orbital, as between the atoms. Most metals' empty p shells aren't projected on, so their neighbours' counts and shares take in part of that weight.", "The remaining notes are on the crystal's structure and ground state.", "Without a U, the gap in r²SCAN+rVV10 of a compound with moments on an open d shell can be several times too narrow.", "r²SCAN+rVV10 can choose the wrong magnetic order, or give one to a crystal that really has none."], "caution": "Some of these results are doubtful; see the notes after them.", "values": {"filled_shells": {"Fe 3d": {"electrons_per_atom": 6.1, "centre_eV": -3.65, "lower_mark_eV": -5.4, "upper_mark_eV": -0.6}, "C 2p": {"electrons_per_atom": 2.4, "centre_eV": -7.04, "lower_mark_eV": -10.6, "upper_mark_eV": -2.7}, "N 2p": {"electrons_per_atom": 3.4, "centre_eV": -7.1, "lower_mark_eV": -10.9, "upper_mark_eV": -2.9}, "H 1s": {"electrons_per_atom": 0.5, "centre_eV": -8.33, "lower_mark_eV": -11.0, "upper_mark_eV": -5.7}, "Cl 3p": {"electrons_per_atom": 5.7, "centre_eV": -2.91, "lower_mark_eV": -4.3, "upper_mark_eV": -2.0}}, "shares_within_0.3_eV_of_the_valence_band_top_percent": {"Fe 3d": 66, "C 2p": 15, "N 2p": 12, "Cl 3p": 5, "the rest": 2}, "shares_within_0.3_eV_of_the_conduction_band_bottom_percent": {"N 2p": 45, "C 2p": 42, "Fe 3d": 8, "Cl 3p": 1, "the rest": 3}, "shares_of_the_highest_filled_state_percent": {"Fe 3d": 67, "C 2p": 14, "N 2p": 11, "Cl 3p": 6, "the rest": 2}, "shares_of_the_lowest_empty_state_percent": {"N 2p": 51, "C 2p": 43, "Cl 3p": 1, "Fe 3d": 1, "the rest": 4}}, "structure": {"cell": {"a": 7.131, "b": 7.208, "c": 7.864, "alpha": 114.82, "beta": 110.24, "gamma": 97.71}, "sites": [["Fe", "1a", 0, 0, 0], ["C", "2i", 0.2445, 0.3067, 0.4749], ["C", "2i", 0.3789, 0.7676, 0.4704], ["C", "2i", 0.41, 0.4077, 0.67], ["C", "2i", 0.4465, 0.1366, 0.3291], ["N", "2i", 0.1995, 0.8096, 0.4443], ["N", "2i", 0.2637, 0.1701, 0.3034], ["N", "2i", 0.4043, 0.6308, 0.3049], ["H", "2i", 0.0762, 0.7461, 0.3004], ["H", "2i", 0.0948, 0.3348, 0.4495], ["H", "2i", 0.1885, 0.9172, 0.5731], ["H", "2i", 0.2812, 0.5557, 0.1575], ["H", "2i", 0.403, 0.5214, 0.8093], ["H", "2i", 0.4621, 0.0298, 0.1922], ["Cl", "2i", 0.1193, 0.6869, 0.9153], ["Cl", "2i", 0.2176, 0.1506, 0.8728]], "relaxed_in": "r²SCAN+rVV10", "starting_structure": "a measured one from the Crystallography Open Database"}, "ground_state": {"method": "r²SCAN+rVV10", "program": "our DFT code", "energy_above_hull_meV_per_atom": 159, "magnetic_order": "antiferromagnetic"}, "notes_on_the_results": {"notes": ["What a shell has below the lowest energy that is counted, as in the 2s bands of N, O and F, is left out, so its count can be short. That limit may run through a band here, so the marks and centres of C 2p, N 2p and H 1s may depend on it."]}, "run_times": {"this_property": ["Our DFT code, r²SCAN+rVV10 single point with density of states (62 atoms, 60 k-points, 360-point k-mesh for the density of states, spin-polarised): 3.4 min on 16 vCPUs (AMD EPYC)."]}}